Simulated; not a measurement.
{"formula": "CePtSn", "space_group": "Pnma", "property": "Bader charges", "method": {"name": "r²SCAN, with Bader's analysis of the density", "program": "our DFT code", "known_error": "In our tests on over 100 crystals, our DFT code's and VASP's mean charges of an element differed by 0.01 e in the median, and by about 0.3 e at most, in perchlorates, where our DFT code's match a calculation with all the electrons."}, "notes": ["A Bader charge is not an oxidation state: in a salt it's usually smaller, and in an alloy it also counts how the atoms share the space.", "Our own script averages the atoms' charges, and gives any maximum of the density on a bond between two like atoms of a non-metal or metalloid to those atoms.", "Electrons between the atoms, as in an electride, count as an atom's unless the density has a maximum there.", "The values leave out spin–orbit coupling.", "The remaining notes are on the crystal's structure and ground state.", "r²SCAN leaves the 4f electron of trivalent Ce at the Fermi level, which can make an insulator a metal. A partly filled 4f shell has several states in r²SCAN, and a calculation can end in one that is up to 0.1 eV per atom above the lowest.", "r²SCAN can give a metal moments that are too large, or that the real one lacks, and can choose the wrong order."], "caution": "The crystal's structure or ground state is in some doubt; see the notes after the results.", "values": {"mean_charges_e": {"Ce": 1.53, "Pt": -1.56, "Sn": 0.03}, "mean_basin_volumes_Å3": {"Ce": 21.0, "Pt": 26.9, "Sn": 22.2}}, "structure": {"cell": {"a": 7.489, "b": 4.658, "c": 8.039}, "sites": [["Ce", "4c", 0.0131, 0.25, 0.1977], ["Pt", "4c", 0.2861, 0.25, 0.9112], ["Sn", "4c", 0.1764, 0.25, 0.5842]], "relaxed_in": "r²SCAN", "starting_structure": "a measured one from the Crystallography Open Database"}, "ground_state": {"method": "r²SCAN", "program": "our DFT code", "energy_above_hull_meV_per_atom": 0, "magnetic_order": "antiferromagnetic", "kind_of_order_is_decided_in_this_method": false}, "notes_on_the_results": {"notes": ["The remaining notes are on the crystal's structure and ground state.", "The crystal's relaxation began in space group Pna2_1 with 12 atoms in the primitive cell, and ended within 0.03 Å of the higher symmetry of space group Pnma.", "The magnetic order is undecided, since the lowest states are too close to rank with confidence."]}, "run_times": {"this_property": ["Our DFT code, r²SCAN single point with Bader charges (24 atoms, 192 k-points, spin-polarised): 5.3 min on 16 vCPUs (AMD EPYC)."]}}